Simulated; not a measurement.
{"formula": "AgInBr5", "space_group": "C2/c", "property": "magnetic ground state among collinear orders", "method": {"name": "r²SCAN+rVV10", "program": "dft", "known_error": "On oxides and halides that come out as metals without a U in our tests, it told rightly whether a magnet has a net moment or is an antiferromagnet in 25 of 44, and gave moments to 32 of 38 that have no magnetic order. Its competing phases and elements may have used any of our builds. Put on one zero, their energies agreed within 0.13 meV per atom in nine of ten, but about one magnetic run in fifty ended in another state."}, "notes": ["The moments are spins alone, and a site's is that within a sphere whose radius is about 0.4 of its atom's shortest bond.", "A label such as Br2 counts that element's sites, in the structure's order.", "Without a U, r²SCAN+rVV10 can turn an insulating oxide or halide with moments into a metal.", "r²SCAN+rVV10 can give a metal moments that are too large, or that the real one lacks, and can choose the wrong order."], "caution": "Some of these results are doubtful; see the notes after them.", "values": {"magnetic_order": "antiferromagnetic", "kind_of_order_is_decided_in_this_method": true, "net_moment_μB_per_formula_unit": 0.0, "site_moments_μB": {"Ag": [0.17, -0.17], "Br2": [0.06, -0.06]}, "list_of_orders": [{"order": "the ground state's order (spins opposed in all of the Ag–Ag pairs at 4.74 Å, none at 7.17 Å and all at 7.40 Å)", "energy_meV_per_magnetic_atom": -7.5}, {"order": "spins opposed in all of the Ag–Ag pairs at 4.74 Å, all at 7.17 Å and half at 7.40 Å", "energy_meV_per_magnetic_atom": -5.2}, {"order": "spins opposed in all of the Ag–Ag pairs at 4.74 Å, none at 7.17 Å and none at 7.40 Å", "energy_meV_per_magnetic_atom": -2.4}, {"order": "no moments", "energy_meV_per_magnetic_atom": 0}]}, "structure": {"cell": {"a": 7.169, "b": 12.953, "c": 9.486, "beta": 107.14}, "sites": [["Ag", "4a", 0, 0, 0], ["In", "4e", 0, 0.2651, 0.25], ["Br", "4e", 0, 0.9144, 0.25], ["Br", "8f", 0.2235, 0.1535, 0.145], ["Br", "8f", 0.1344, 0.3848, 0.4658]], "relaxed_in": "r²SCAN+rVV10", "starting_structure": "a calculated one from the Alexandria database"}, "ground_state": {"method": "r²SCAN+rVV10", "program": "dft", "energy_above_hull_meV_per_atom": 74}, "notes_on_the_results": {"notes": ["By their coarse meshes of k-points, the list's energies can be several meV off.", "The crystal's relaxation moved far from the starting structure.", "The crystal's strongest bonds, judged by their lengths, formed chains before its relaxation, and now form a three-dimensional network.", "Spins are opposed in all of the Ag–Ag pairs at 4.74 Å. The spins form alternating (011) layers, 3.7 Å apart.", "This is the lowest state found from 14 collinear starts. The list's distances and energies, per Ag, are from rougher runs with fewer k-points, on the structure relaxed from parallel spins. With the full k-points, and relaxed only where that promised a gain, this state lies 7.1 meV per Ag below the state without moments. Relaxing this order promised next to no gain, so its structure is the one to which the parallel start relaxed."]}}